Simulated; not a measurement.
{"property": "how strain changes a hop's barrier", "host": "wurtzite BeO", "formula": "BeO", "defect": "an interstitial Ta", "symbol": "Ta_i", "method": "Plane-wave PAW DFT, in a supercell of 224 sites with one k-point away from Γ, Gaussian smearing of 0.01 eV and no symmetry, at 0 K and without vibrations, dispersion or spin–orbit coupling. The starts are the lowest form and the highest saddle of the lowest path for long-range travel that a search with elastic bands had found in r²SCAN, without strain and with an older build. r²SCAN relaxed the atoms to 0.005 eV/Å without strain, and to 0.01 at each strain of the series. The saddle, to twice those forces, came from a minimum-mode search that tested its curvature and order once but not its ends, and was mostly followed by relaxations across that mode and our own Newton steps along it. HSE06 and PBEsol each moved the atoms again, without strain. Each method has its own lattice and elastic constants, and its cutoff's middle is 570 eV in r²SCAN, 510 eV in HSE06 and 510 eV in PBEsol. Each relaxed cell was searched for lower electronic states, with an open shell's net spin held. A strained one starts from the unstrained structure and magnetic order, so another form may come lower under strain. Dipoles come from the stress less the perfect supercell's, averaged over the defect's own symmetry. Charged formation energies have Kumagai and Oba's correction, with r²SCAN's static permittivity and its slope in the strain. Their dipoles take the band edge's own slope, in place of the program's estimated offset. A barrier is a plain difference of energies.", "known_error": "This kind missed its check against measurements. The main methods missed five measured migration volumes, all small, by 93% of their mean size on average. Only one was in a host with a gap, germanium, where r²SCAN has the right sign but over twice the size. No saddle's anisotropy was checked. A migration volume can depend on the supercell's size, mostly in oxides and Ge. In r²SCAN a larger supercell changed 13 of 77 migration volumes by over 10% and 0.5 Å³, with a median of 19% among those. Ten of them were among the 32 in oxides, and two among the five in Ge.", "definitions": "Strain and stress are positive in tension. The conventional cell's a lies along x and its b in the plane of x and y, and tensors are listed as xx, yy, zz, yz, xz and xy. The elastic dipole is minus the formation energy's slope in the strain, with the atoms' chemical potentials fixed. The relaxation volume is that energy's slope in the pressure, where 1 Å³ is 6.24 meV/GPa. It's the crystal's change of volume at a fixed number of sites. An atom's listed neighbours are only its nearest, and may leave out bonds that are over about a tenth longer. A charged defect's values depend on where its electrons go, and have the Fermi level tied to the valence band's top unless they name the conduction band. Where a strain splits either edge, dipoles and slopes take its mean. The barrier is the saddle's energy over the lowest form's, which needn't lie beside it, and leaves out the defect's formation. The migration dipole is the saddle's less the mean over the lowest form's orientations, and a positive migration volume means that pressure raises the barrier. Under biaxial strain the crystal is a film on the named plane with a free face, and under uniaxial stress a bar along the named direction with free sides, both by linear elasticity. Slopes are for the printed orientation under each equivalent plane or direction. The series takes at each sign the one that lowers the energy most, as if the defect could turn, and does so for the form and the saddle separately, so it gives the easiest copy of this hop, which needn't be enough for long-range travel. The barrier's slopes hold only while a strain splits the lowest form's orientations by less than kT.", "notes": ["In its lowest form the added Ta has taken a site of Be, and the atom between the sites is the Be that it ousted.", "This charge needn't be the stable one at a given Fermi level.", "Without strain, one such path runs only within one plane, or any equivalent one, and the search found none as low that spreads further.", "All the methods share a supercell and k-point that needn't have the host's symmetry. Where an unpaired electron has nearly equal orbitals to choose from, that can pick one or turn the dipole."], "host_crystal": {"space_group": "P6_3mc", "a_b_c_Å": {"r²SCAN": [2.691, 2.691, 4.371], "HSE06": [2.684, 2.684, 4.357], "PBEsol": [2.692, 2.692, 4.371]}, "volume_per_atom_Å3": {"r²SCAN": 6.85, "HSE06": 6.8, "PBEsol": 6.86}, "bulk_modulus_GPa": {"r²SCAN": 225, "HSE06": 228, "PBEsol": 217}, "elastic_constants_in_r²SCAN_GPa": {"C11": 462, "C12": 125, "C13": 87, "C33": 501, "C44": 149, "C66": 168}, "band_gap_eV": {"r²SCAN": 8.56, "HSE06": 9.65, "PBEsol": 7.52}, "gap_under_pressure_meV_per_GPa": {"r²SCAN": 49.3, "HSE06": 50.0, "PBEsol": 48.1}}, "lowest_form": {"charge": 2, "net_spin_μB": 1, "structure_in_r²SCAN": {"point_group_within_0.04_Å": "m", "in_words": "One Ta has 3 O at 1.95 to 1.98 Å, 1 Be at 2.20 Å, 2 O at 2.21 to 2.25 Å, 3 Be at 2.55 to 2.58 Å and 2 Be at 2.75 Å, and lies 0.43 Å from a site of Be, which in the perfect crystal has 4 neighbours at a mean 1.65 Å. One Be lies between the sites, with 3 O at 1.58 to 1.59 Å, 3 Be at 2.02 to 2.06 Å and 1 Ta at 2.20 Å. The host's other largest moves are O by 0.46 Å, O by 0.45 Å and O by 0.34 Å. The largest moments, in μB, are 0.74 on Ta.", "nearest_atoms_Å": ["Ta -0.62 -0.35 -0.84", "Be 0.62 0.35 0.84", "O 1.96 -0.37 1.26", "O 0.67 1.88 1.26", "O -0.67 -0.39 1.41", "O 1.00 -1.40 -1.16", "O -0.71 1.57 -1.16", "O -2.32 -1.34 -0.96", "Be -0.84 1.24 1.93", "Be 0.66 -1.35 1.92", "Be 2.15 1.24 1.89", "Be 2.12 -0.41 -0.51", "Be 0.70 2.04 -0.51", "O -0.65 -0.38 -3.04", "Be -2.16 -1.25 -2.66", "Be 0.82 -1.28 -2.77", "Be -0.69 1.35 -2.78"]}, "Bader_charges_and_volumes_in_r²SCAN": "Ta +1.35 e and 13.6 Å³; Be +1.60 e and 1.5 Å³; the perfect host's Be +1.76 e and 1.4 Å³; the perfect host's O -1.76 e and 12.3 Å³", "elastic_dipole_eV": {"r²SCAN": [28.4, 28.4, 40.1, -1.1, -2.0, 0.0], "HSE06": [28.8, 28.8, 39.3, -1.1, -1.8, 0.0], "PBEsol": [26.5, 26.5, 38.9, -1.1, -1.8, 0.0]}, "relaxation_volume_Å3": {"r²SCAN": 23.0, "HSE06": 22.7, "PBEsol": 22.5}, "relaxation_volume_with_the_Fermi_level_at_the_conduction_band_Å3": {"r²SCAN": 38.8, "HSE06": 38.7, "PBEsol": 37.9}}, "saddle": {"charge": 2, "net_spin_μB": 1, "structure_in_r²SCAN": {"point_group_within_0.04_Å": "1", "in_words": "One Ta lies between the sites, with 4 O at 1.95 to 2.08 Å, 4 Be at 2.24 to 2.42 Å, 2 O at 2.29 to 2.30 Å and 3 Be at 2.62 to 2.75 Å. One Be lies between the sites, with 3 O at 1.58 to 1.77 Å, 1 Be at 2.02 Å and 1 Ta at 2.24 Å. One Be lies between the sites, with 4 O at 1.51 to 1.73 Å and 1 Be at 2.03 Å. A site of Be, which in the perfect crystal has 4 neighbours at a mean 1.65 Å, is empty, with 2 O at 1.83 to 1.86 Å and 2 O at 2.02 to 2.17 Å from its middle. A site of Be, which in the perfect crystal has 4 neighbours at a mean 1.65 Å, is empty, with 4 O at 1.62 to 1.87 Å from its middle. The host's other largest moves are Be by 0.71 Å, O by 0.55 Å, O by 0.40 Å and Be by 0.32 Å. The largest moments, in μB, are 0.67 on Ta.", "nearest_atoms_Å": ["Be -0.09 -2.05 0.69", "Ta -0.52 0.13 0.39", "Be 0.77 1.57 -1.04", "O 2.07 2.25 -0.70", "O 0.95 0.03 -0.89", "O -0.74 -2.73 -0.58", "O -0.74 2.13 -0.71", "O 0.52 -3.19 1.70", "O 0.63 1.46 -2.76", "O -0.85 -1.12 2.00", "O 0.55 1.22 1.81", "O -2.27 -0.10 -0.61", "Be -0.86 -2.67 2.44", "Be 2.14 2.26 -2.37", "Be 0.66 -3.44 -0.71", "Be -2.29 1.46 -0.12", "O -2.08 1.27 1.62", "Be 1.95 -0.96 -0.03", "Be 0.73 -0.28 2.42", "Be -2.21 -0.29 2.34"]}, "Bader_charges_and_volumes_in_r²SCAN": "Ta +1.32 e and 13.2 Å³; Be +1.66 e and 1.6 Å³; Be +1.74 e and 1.3 Å³", "elastic_dipole_eV": {"r²SCAN": [31.0, 25.9, 52.8, -6.7, -5.5, 2.2], "HSE06": [31.6, 26.0, 52.1, -6.8, -5.4, 2.2], "PBEsol": [28.7, 24.9, 52.0, -4.8, -4.8, 1.5]}, "relaxation_volume_Å3": {"r²SCAN": 26.1, "HSE06": 25.7, "PBEsol": 25.9}, "relaxation_volume_with_the_Fermi_level_at_the_conduction_band_Å3": {"r²SCAN": 41.9, "HSE06": 41.8, "PBEsol": 41.3}}, "hop": {"largest_moves_between_its_ends": "Be by (-1.2, 0.9, 0.0) Å, Ta by (-0.1, 1.1, 0.2) Å and Be by (0.0, 0.1, 1.1) Å", "barrier_eV": {"r²SCAN": 1.86, "HSE06": 1.82, "PBEsol": 1.78}, "migration_dipole_eV": {"r²SCAN": [2.6, -2.5, 12.8, -6.7, -5.5, 2.2], "HSE06": [2.9, -2.7, 12.8, -6.8, -5.4, 2.2], "PBEsol": [2.2, -1.6, 13.2, -4.8, -4.8, 1.5]}, "migration_volume_Å3": {"r²SCAN": 3.1, "HSE06": 3.1, "PBEsol": 3.4}, "slopes_of_the_barrier": {"meV_per_%_of_biaxial_strain": {"(0 0 1)": {"r²SCAN": 43, "HSE06": 44, "PBEsol": 43}}, "meV_per_%_of_strain_under_uniaxial_stress": {"[1 0 0]": {"r²SCAN": -16, "HSE06": -19, "PBEsol": -8}, "[1 1 0]": {"r²SCAN": 8, "HSE06": 10, "PBEsol": 12}, "[0 1 0]": {"r²SCAN": 56, "HSE06": 58, "PBEsol": 44}}}, "classical_rates_with_an_assumed_prefactor_of_1e13_per_s": {"at_400_°C": {"log10_of_hops_per_s": {"r²SCAN": -0.9, "HSE06": -0.6, "PBEsol": -0.4}, "factor_at_1_GPa_of_pressure": {"r²SCAN": 0.72, "HSE06": 0.72, "PBEsol": 0.69}, "range_of_the_methods_in_decades": 0.5}}}, "agreement_of_the_methods": "Each of the defect's volumes and slopes has 3 methods. Of the 9 that aren't close to zero, they agree on every sign, and their range is a median 2% of the largest size.", "series_in_r²SCAN": {"hydrostatic_pressure": {"volume_change_%": [-1.5, 0.0, 1.5], "pressure_GPa": [3.47, 0.0, -3.27], "lowest_form": {"mean_distance_from_Ta_to_its_3_nearest_O_Å": [1.955, 1.96, 1.965]}, "saddle": {"mean_distance_from_Ta_to_its_4_nearest_O_Å": [2.027, 2.032, 2.038]}, "barrier_eV": [1.92, 1.855, 1.79]}, "biaxial_strain_on_(0 0 1)": {"strain_%": [-2.0, -1.0, 0.0, 1.0, 2.0], "stress_GPa": [-12.19, -5.82, 0.0, 5.32, 10.16], "volume_change_per_unit_strain": 1.65, "lowest_form": {"mean_distance_from_Ta_to_its_3_nearest_O_Å": [1.939, 1.95, 1.96, 1.971, 1.982]}, "saddle": {"mean_distance_from_Ta_to_its_4_nearest_O_Å": [2.023, 2.028, 2.032, 2.033, 2.034]}, "barrier_eV": [1.698, 1.794, 1.855, 1.891, 1.903]}, "uniaxial_stress_along_[1 0 0]_unless_another_is_named": {"strain_%": [-1.0, 0.0, 1.0], "stress_GPa": [-4.33, 0.0, 4.08], "volume_change_per_unit_strain": 0.62, "lowest_form": {"mean_distance_from_Ta_to_its_3_nearest_O_Å": [1.956, 1.96, 1.965]}, "saddle": {"direction": ["[0 1 0]", null, "[1 0 0]"], "mean_distance_from_Ta_to_its_4_nearest_O_Å": [2.032, 2.032, 2.033]}, "barrier_eV": [1.802, 1.855, 1.841]}}, "run_times": ["r²SCAN relaxation and search for lower states of the perfect supercell, in the DFT code (224 atoms): 176 s on 8 vCPUs (AMD EPYC).", "r²SCAN relaxation and search for lower states, in the DFT code (225 atoms): 311 s on 8 vCPUs (AMD EPYC 9755).", "r²SCAN relaxations and searches for lower states under strain of the perfect supercell, in the DFT code, 4 runs (224 atoms): 192 to 613 s each on 8 vCPUs (AMD EPYC).", "r²SCAN relaxations and searches for lower states under strain, in the DFT code (225 atoms): 1,867 s on 8 vCPUs (AMD EPYC 9755).", "r²SCAN saddle search and search for lower states, in the DFT code (225 atoms): 2,101 s on 8 vCPUs (AMD EPYC 9755).", "r²SCAN saddle searches and searches for lower states under strain, in the DFT code (225 atoms): 9,179 s on 8 vCPUs (AMD EPYC 9755).", "HSE06 relaxation and search for lower states of the perfect supercell, in the DFT code (224 atoms): 24 s on one H200.", "HSE06 relaxation and search for lower states, in the DFT code (225 atoms): 28 s on one H100.", "HSE06 saddle search and search for lower states, in the DFT code (225 atoms): 41 s on one H100.", "PBEsol relaxation and search for lower states of the perfect supercell, in the DFT code (224 atoms): 72 s on 8 vCPUs (AMD EPYC).", "PBEsol relaxation and search for lower states, in the DFT code (225 atoms): 166 s on 8 vCPUs (AMD EPYC 9755).", "PBEsol saddle search and search for lower states, in the DFT code (225 atoms): 1,017 s on 8 vCPUs (AMD EPYC 9755)."]}